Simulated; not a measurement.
{"formula": "Sr3GaAlSn2", "space_group": "Imm2", "property": "orbital make-up of the electronic states", "method": {"name": "r²SCAN, with Löwdin's projections of the states", "program": "our DFT code", "known_error": "In our tests on 61 crystals, our DFT code and VASP agreed within 0.05 eV on a centre and 1 point on a share nine times in ten, but another choice of orbitals often changes a share by 10 to 60% of itself, and typically moves a centre by 0.1 eV, or by 0.3 for an early metal's d and 0.7 for a metal's p."}, "notes": ["Our DFT code projects the states on free atoms' orbitals, made orthogonal by Löwdin's method, and our own script averages over energy, so counts and shares are approximate.", "A shell's centre is the mean energy of the middle 80% of its filled states, over all its element's atoms, and its marks are the means around their 10% and 90% points. Its count includes its share of the bonds, so a formally empty shell has one too.", "Energies are from the Fermi level, and states are counted down to −17 eV. A shell may have gaps between its marks, so its centre is a mean and needn't be a level. Weight in a distant band can pull a mark far out, and the centre too.", "Densities of states are of both spins, and are converged to about 5%, except beside narrow peaks and in dips. Those at the Fermi level are averaged over about 0.1 eV, so beside a steep edge they take in its tail.", "The rest of the states lies in shells that aren't named, such as most elements' outer s, or in no orbital, as between the atoms. Most metals' empty p shells aren't projected on, so their neighbours' counts and shares take in part of that weight.", "The empty d shell of Sr is projected on for the shares, and not for the counts.", "The d shell of Sr is wide enough to take in part of the neighbours' states, so its weight at the Fermi level can be too high.", "These states are calculated without spin–orbit coupling, which would split Sn 5p."], "values": {"filled_shells": {"Ga 4s": {"electrons_per_atom": 1.2, "centre_eV": -6.8, "lower_mark_eV": -8.9, "upper_mark_eV": -3.4}, "Ga 4p": {"electrons_per_atom": 2.7, "centre_eV": -2.5, "lower_mark_eV": -6.8, "upper_mark_eV": -0.7}, "Al 3p": {"electrons_per_atom": 2.5, "centre_eV": -2.68, "lower_mark_eV": -7.4, "upper_mark_eV": -0.7}, "Sn 5s": {"electrons_per_atom": 1.5, "centre_eV": -7.43, "lower_mark_eV": -8.8, "upper_mark_eV": -4.1}, "Sn 5p": {"electrons_per_atom": 3.7, "centre_eV": -2.0, "lower_mark_eV": -4.4, "upper_mark_eV": -0.9}}, "states_at_the_fermi_level_per_eV_per_atom": 0.28, "mean_states_per_eV_per_atom_in_ranges_from_the_fermi_level": {"−1.5 to 0 eV": 0.49, "−0.3 to 0 eV": 0.25, "0 to 0.3 eV": 0.27, "0 to 1.5 eV": 0.5}, "shares_at_the_fermi_level_percent": {"Sr 4d": 53, "Sn 5p": 15, "Ga 4p": 11, "Al 3p": 11, "Ga 4s": 2, "the rest": 7}, "states_at_the_fermi_level_per_eV_per_atom_of_its_element": {"Sr 4d": 0.34, "Ga 4s": 0.044, "Ga 4p": 0.22, "Al 3p": 0.21, "Sn 5s": 0.003, "Sn 5p": 0.15}}, "structure": {"cell": {"a": 4.475, "b": 4.963, "c": 19.788}, "sites": [["Sr", "2a", 0, 0, 0], ["Sr", "2a", 0, 0, 0.3632], ["Sr", "2b", 0, 0.5, 0.6788], ["Ga", "2b", 0, 0.5, 0.1185], ["Al", "2b", 0, 0.5, 0.2426], ["Sn", "2a", 0, 0, 0.5401], ["Sn", "2a", 0, 0, 0.8207]], "relaxed_in": "r²SCAN", "starting_structure": "a calculated one from the Open Quantum Materials Database"}, "ground_state": {"method": "r²SCAN", "program": "our DFT code", "energy_above_hull_meV_per_atom": 0, "magnetic_order": "none"}, "notes_on_the_results": {"notes": ["Within 1.5 eV of the Fermi level the density of states, per eV and atom and averaged over about 0.1 eV, is highest (0.89) at −1.20 eV. It stays above half of that from −2.73 to −0.83 eV. Within 1.5 eV of the Fermi level it is lowest (0.20) at −0.35 eV."]}, "run_times": {"this_property": ["Our DFT code, r²SCAN single point with density of states, 2 runs (7 atoms, 8×8×8 k-mesh, 15×15×15 k-mesh for the density of states): 55 to 77 s each on 16 vCPUs.", "Of these, the runs added for the analysis of the shells used 15 vCPU-minutes.", "Of these, the runs added for the analysis of the Fermi level used 21 vCPU-minutes."]}}